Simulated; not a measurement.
{"formula": "SrIrTeO6", "space_group": "P312", "property": "electronic permittivity and Born charges", "method": {"name": "HSE06 perturbation theory, with the ions held, on the structure from r²SCAN, in its magnetic order and averaged over that order's domains", "program": "dft", "known_error": "In our tests of HSE06 on 15 magnetic insulators, beside four in which it gave no value or didn't finish, the electronic permittivity was typically 6% from the measured one, and no crystal's mean error was much over 10%, except in two compounds of Eu, whose values were 20 and 51% too high, but no tested crystal had a moment on a 4d or 5d metal."}, "notes": ["The indices and the reflectance, at normal incidence, hold well below the gap and above the vibrations, and the polarisability is by Clausius and Mossotti's relation. A single permittivity is a mean over directions, and the single index and the reflectance follow from the mean electronic permittivity. The principal indices are listed lowest first, and the birefringence is their spread.", "Tensors have x along a and y in the plane of a and b, and a Born tensor is that of the atom at its site's listed position, with a row for each direction of the field.", "The structure's stability wasn't tested in HSE06.", "The values leave out spin–orbit coupling.", "The remaining notes are on the crystal's structure and ground state.", "The magnetic orders were compared without spin–orbit coupling, which is strong on Ir, and can change which is lowest.", "r²SCAN can choose the wrong magnetic order, or give one to a crystal that really has none."], "caution": "Some of these results are doubtful; see the notes after them.", "values": {"electronic_permittivity": 4.01, "refractive_index": 2.0, "principal_refractive_indices": [1.719, 2.13, 2.13], "birefringence": 0.411, "reflectance_below_the_gap": 0.111, "electronic_polarisability_Å3_per_formula_unit": 15.3, "electronic_permittivity_tensor": [[4.54, 0, 0], [0, 4.54, 0], [0, 0, 2.96]], "born_charges_e": [{"site": "Sr", "mean": 2.77, "tensor": [[2.46, 0, 0], [0, 2.46, 0], [0, 0, 3.38]]}, {"site": "Ir", "mean": 3.03, "tensor": [[3.66, 0, 0], [0, 3.66, 0], [0, 0, 1.78]]}, {"site": "Te", "mean": 4.79, "tensor": [[5.92, 0, 0], [0, 5.92, 0], [0, 0, 2.54]]}, {"site": "O", "mean": -1.77, "tensor": [[-1.46, 0.46, 0.47], [0.09, -2.55, -0.3], [0.49, -0.16, -1.28]]}]}, "structure": {"cell": {"a": 5.256, "c": 5.368}, "sites": [["Sr", "1a", 0, 0, 0], ["Ir", "1d", "1/3", "2/3", 0.5], ["Te", "1f", "2/3", "1/3", 0.5], ["O", "6l", 0.3753, 0.0071, 0.7008]], "relaxed_in": "r²SCAN", "starting_structure": "a calculated one, made by putting other elements into a structure from the Materials Project or the Crystallography Open Database and relaxing it with the learned potential PET-OMat"}, "ground_state": {"method": "r²SCAN", "program": "dft", "energy_above_hull_meV_per_atom": 28, "magnetic_order": "antiferromagnetic", "kind_of_order_is_decided_in_this_method": false}, "notes_on_the_results": {"notes": ["Where the gap without exact exchange is narrow or closed, as it is here, HSE06's electronic permittivity can be far off.", "The remaining notes are on the crystal's structure and ground state.", "The magnetic order is undecided, since the lowest states are too close to rank with confidence.", "A distortion to a lower symmetry strains the crystal by up to 1.5% and shifts atoms by up to 0.05 Å, which is averaged out in the structure that is given.", "Without a U, the gap in r²SCAN of a compound with moments on an open d shell can be several times too narrow."]}, "run_times": {"this_property": ["HSE06 single point (18 atoms, 30 k-points, spin-polarised): 49 s on 16 vCPUs (AMD EPYC).", "HSE06 DFPT permittivity and Born charges with their ground state (18 atoms, 30 k-points, further k-points of its own for the field's response, spin-polarised): 4.1 min on 32 vCPUs (AMD EPYC).", "Together these used 2.4 vCPU-hours."]}}